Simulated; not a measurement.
{"formula": "CsAg5Te3", "space_group": "P4_2/mnm", "property": "point defect", "of": {"defect": "N on Te's site", "site": ["Te", "8i", 0.1765, 0.6146, 0]}, "method": {"name": "HSE06 supercell at one k-point, with the atoms held where r²SCAN+rVV10 left them after a search in PBEsol, and corrected for its size", "program": "VASP 6.6.1, with our DFT code for the band gap and the permittivities, and pydefect 0.10.1 for the correction"}, "notes": ["Only the nearest neighbours are listed, so longer bonds may be left out.", "The remaining notes are on the crystal's structure and ground state.", "The ground state's band edges weren't searched for again with spin–orbit coupling, so its gap with that may be too wide. The ground state's two gaps alone don't show whether spin–orbit coupling has inverted the bands.", "r²SCAN+rVV10 puts Cu's and Ag's filled d levels too high, so such a compound's gap is typically 0.6 to 1.1 eV too narrow, and can close."], "caution": "Some of these results are doubtful; see the notes after them.", "values": {"host_band_gap_eV": 0.52, "stable_charges": [0, -1], "transition_levels": [{"charges": "0/-1", "above_valence_band_eV": 0.33, "below_conduction_band_eV": 0.19}]}, "structure": {"cell": {"a": 14.619, "c": 4.547}, "sites": [["Cs", "4f", 0.1114, 0.1114, 0], ["Ag", "4g", 0.1802, 0.8198, 0], ["Ag", "8i", 0.0143, 0.3977, 0], ["Ag", "8i", 0.211, 0.415, 0], ["Te", "4f", 0.3998, 0.3998, 0], ["Te", "8i", 0.1765, 0.6146, 0]], "relaxed_in": "r²SCAN+rVV10", "starting_structure": "a measured one from the Crystallography Open Database"}, "ground_state": {"method": "r²SCAN+rVV10", "program": "our DFT code", "energy_above_hull_meV_per_atom": 0, "magnetic_order": "none"}, "notes_on_the_results": {"notes": ["Charges from +1 to −1 were calculated, in a supercell of 108 atoms whose images lie 13.6 Å apart. There, at one mean-value k-point, away from Γ, VASP relaxed eleven defect structures with PBEsol, and then, with r²SCAN+rVV10, the best at each charge that the defect held. A relaxation stops, often at its first step in the second functional, once it is predicted to gain under 4 meV more in the first or 8 meV in the second, and that gain is counted. One that runs out of steps may have up to 50 meV left. The size correction (after Kumagai and Oba) uses a static permittivity taken as 15.7 to 19.2 by axis. In our DFT code's perturbation theory with r²SCAN a polar vibration is too near zero in frequency to fix the permittivity, and that vibration is taken as real and very soft. That functional gives this crystal a direct gap of only 0.20 eV, so the permittivity is a rough one, from a coarse k-mesh that avoids the points of high symmetry. Of two sites it is on the one that is lowest at a charge of −1, by 0.25 eV in PBEsol. Its other charges were started only there, and on another site its levels may differ.", "VASP then ran HSE06 on three of the defect's structures and on the perfect cell, with the atoms held. Those are the states that were stable in r²SCAN or might become so, and the hybrid hasn't tested any other charge. The valence-band top is the perfect cell's highest level, moved by r²SCAN's step from its k-point to the true top, and the gap of 0.5 eV is HSE06's by our DFT code. These values leave out spin–orbit coupling, which narrows the ground state's gap by 0.09 eV.", "As the Fermi level rises through the gap, the defect's charge goes from 0 to −1. (0/−1) lies 0.33 eV above the valence-band top and 0.19 eV below the conduction-band bottom. No positive state was found to be stable in the gap (though the crossing (+1/0) lies only 0.28 eV inside the valence band).", "Counting from the valence-band top, the study from r²SCAN+rVV10's energies, in the same gap, has (0/−1) not settled.", "At a charge of −1, it has 5 Ag at 2.11 to 2.59 Å and 1 Cs at 3.92 Å, where Te had 7 Ag at 2.80 to 3.00 Å and 2 Cs at 3.85 Å (of which 1 Cs is now 4.70 Å away and 2 Ag are now 3.34 to 3.67 Å away), and lies 0.9 Å off the site, and 2 Ag atoms have moved 1.2 to 1.3 Å towards the defect's site. At a charge of 0, with one unpaired electron and 46% of the atoms' spin on one N, it has 5 Ag at 2.18 to 2.36 Å, where Te had 7 Ag at 2.80 to 3.00 Å and 2 Cs at 3.85 Å (of which 2 Cs are now 4.17 to 4.23 Å away and 2 Ag are now 3.25 to 3.43 Å away), and lies 0.7 Å off the site, and one Ag atom has moved 1.3 Å towards the defect's site.", "At a charge of 0 the structure wasn't relaxed in the hybrid, and may spread the hole too far in so polar a crystal, so its level may be deeper."], "on_the_method": {"known_error": "Only two deep acceptors' levels were checked, which were 0.06 and 0.13 eV deeper than measured."}}, "run_times": {"this_property": ["Our DFT code, r²SCAN single point (36 atoms, 12 k-points): 41 s on 4 vCPUs (AMD EPYC).", "Our DFT code, r²SCAN single point (36 atoms, 40 k-points): 25 s on 16 vCPUs (AMD EPYC).", "Our DFT code, r²SCAN single point with band energies, 2 runs (36 atoms, 32 k-points): 27 s (bands at 3 k-points) and 40 s (bands at 33 k-points) on 16 vCPUs.", "Our DFT code, HSE06 single point, 2 runs (36 atoms, 6 k-points): 3.0 to 3.5 min each on 32 vCPUs (Intel Xeon).", "Our DFT code, HSE06 single point with band energies (36 atoms, 6 k-points, bands at 3 k-points): 6.0 min on 32 vCPUs (Intel Xeon).", "Our DFT code, r²SCAN single point with band energies (36 atoms, 20 k-points, bands at 4 k-points): 49 s on 16 vCPUs (Intel Xeon).", "Our DFT code, r²SCAN DFPT permittivity and Born charges with their ground state (36 atoms, 12 k-points): 21 min on 16 vCPUs (AMD EPYC).", "Our DFT code, r²SCAN DFPT Γ-point phonons with their ground state (36 atoms, 12 k-points): 8.6 h on 16 vCPUs (Intel Xeon).", "pydefect, finite-size charge corrections, 16 runs: 2 to 7 s each on 4 vCPUs, summing to 48 s.", "Its runs, timed or not, include those on the perfect crystal, and the semilocal search for the defect's structures."]}}